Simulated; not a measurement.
{"formula": "GdSi2", "space_group": "P6/mmm", "property": "magnetic moments under pressure", "method": {"name": "r²SCAN, from cells of slightly less and more volume with the shape and atoms relaxed, at 0 K", "program": "dft", "known_error": "In our tests of r²SCAN on three strongly magnetic metals, the net moment's fall with pressure was within 12% of the measured one in two of them, but three times too small in YFe₂, and in 29 crystals whose d ln m/d ln V was 1 or more, another meta-GGA found no magnetic order in half, and typically differed by a factor of two in the rest."}, "notes": ["The remaining notes are on the crystal's structure and ground state.", "r²SCAN can choose the wrong magnetic order in a metal."], "values": {"log_moment_slope_with_log_volume": 0.03, "hydrostatic_bulk_modulus_GPa": 88.8}, "structure": {"cell": {"a": 4.061, "c": 4.058}, "sites": [["Gd", "1a", 0, 0, 0], ["Si", "2d", "1/3", "2/3", 0.5]], "relaxed_in": "r²SCAN", "starting_structure": "a calculated one from the Materials Project"}, "ground_state": {"method": "r²SCAN", "program": "dft", "energy_above_hull_meV_per_atom": 46, "magnetic_order": "antiferromagnetic"}, "notes_on_the_results": {"notes": ["With 2% less and more volume (steps of 0.02 in ln V), and the shape and atoms relaxed, in the same magnetic order, the pressure changes by +1.85 and −1.70 GPa, which is a bulk modulus of 88.8 GPa. Each 1% of volume changes a by 0.29% and c by 0.42%.", "The integral of the spin density's size, which is 2.50 μB per atom, changes by −0.06% when squeezed and by +0.06% when stretched, so d ln m/d ln V is 0.03.", "The remaining notes are on the crystal's structure and ground state.", "Another structure of this formula, one from the Materials Project in space group I4_1/amd, lies 5 meV per atom below the crystal."]}, "run_times": {"this_property": ["r²SCAN relaxation in a fixed cell, 7 runs (6 atoms, 864 k-points, spin-polarised, 1 step): 6 to 8 s each on 16 vCPUs (AMD EPYC), summing to 52 s."]}}